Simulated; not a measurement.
{"formula": "AgRuO4", "space_group": "I4_1/a", "property": "surface energy and work function", "of": {"face": "(0 0 1)", "termination": "2 O, with AgRu at 0.94 Å beneath it as cut", "pattern": "1 of 2 that end so"}, "method": {"name": "r²SCAN on a slab", "program": "dft", "known_error": "In our r²SCAN tests on four faces of Fe and Ni, work functions were 0.25 to 1.0 eV too low, and Fe's mean surface energy matched measurement; other magnets' are untested."}, "notes": ["The slab was started in the crystal's magnetic order, and no other was tried at the face.", "The surface stress is rough: in our test on one face of a metal, it went from 0.8 to 1.9 N/m with the mesh and the thickness.", "The cut breaks 15.2 Ag–O (2.52 to 2.53 Å) bonds per nm², for the two new faces together.", "The slab is bare and stoichiometric. A learned potential (PET-OMat) chose its cut and starting positions, from which r²SCAN relaxed it. A reconstruction may have been missed, and no other thickness was tried.", "The remaining notes are on the crystal's structure and ground state.", "Without a U, r²SCAN can turn an insulating oxide or halide with moments into a metal.", "r²SCAN can give a metal moments that are too large, or that the real one lacks, and can choose the wrong order."], "caution": "Some of these results are doubtful; see the notes after them.", "values": {"surface_energy_J_per_m2": 0.27, "work_function_eV": 5.9, "tensile_surface_stress_averaged_over_directions_N_per_m": 0.8, "outer_atoms_move_out_from_slab_middle_A": {"O": 0.08}}, "structure": {"origin_choice": 2, "cell": {"a": 5.134, "c": 11.762}, "sites": [["Ag", "4a", 0, 0.25, 0.125], ["Ru", "4b", 0, 0.25, 0.625], ["O", "16f", 0.1514, 0.0077, 0.7047]], "relaxed_in": "r²SCAN", "starting_structure": "a calculated one from the Materials Project", "slab": {"atoms": 48, "thickness_A": 11.8, "surface_cell": {"a": 7.26, "b": 7.26, "gamma": 90.0}}}, "ground_state": {"method": "r²SCAN", "program": "dft", "energy_above_hull_meV_per_atom": 15, "magnetic_order": "antiferromagnetic"}, "notes_on_the_results": {"notes": ["The atoms of so soft a crystal can stay where the learned potential left them, with forces under the limit, so the outer atoms' moves are unsure.", "Another cut of this face gives 0.27 J/m².", "The remaining notes are on the crystal's structure and ground state.", "In its magnetic order, a distortion strains the crystal by up to 0.3%, which is averaged out in the structure that is given."]}, "run_times": {"this_property": ["The learned potential PET-OMat, first guess at the structure, which DFT may not use (24 atoms): 13 s on 4 vCPUs (Intel Xeon).", "The learned potential PET-OMat, screening and relaxations of candidate slabs, 4 runs: from 2.9 min (at most 96 atoms, 1 face) to 12 min (at most 96 atoms, 6 faces) on 16 vCPUs, summing to 28 min.", "r²SCAN relaxation in a fixed cell, 5 runs (spin-polarised, cell with vacuum): from 90 s (48 atoms, 25 k-points, 6 steps) to 15 min (72 atoms, 24 k-points, 18 steps) on 16 vCPUs, summing to 38 min.", "r²SCAN single point, 8 runs (spin-polarised): from 88 s (24 atoms, 672 k-points) to 8.2 min (96 atoms, 36 k-points, cell with vacuum) on 16 vCPUs, summing to 32 min.", "Together these used 26 vCPU-hours.", "These runs were for 5 cuts of its faces together."]}}